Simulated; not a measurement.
{"formula": "NaBiB2O5", "space_group": "C2", "property": "band gap", "method": {"name": "HSE06, without phonons or spin–orbit coupling, but for the values that name the coupling", "program": "dft", "known_error": "In our tests on 56 compounds of Tl, Pb or Bi, HSE06 without spin–orbit coupling missed the measured gap by 0.5 eV on average, and was usually too wide."}, "notes": ["HSE06's band edges were sought on its k-mesh, at points where the ground state's bands lie at or near their edges, and where its own levels pointed to a narrower gap. So a place that symmetry doesn't fix is usually taken from those bands, and is only rough.", "The change that spin–orbit coupling makes to the gap is from HSE06 made self-consistent with it.", "In our tests on 16 gaps under 4 eV, HSE06 with the coupling was 0.2 eV narrower than measured on average, and it can be 1 eV narrower in an ionic crystal.", "Coordinates of k are in the reciprocal axes of the conventional cell."], "values": {"band_gap_eV": 5.44, "gap_type": "indirect", "valence_top_at": "near k = (0.28, 0.98, −0.06)", "conduction_bottom_at": "zone-boundary point k = (0.5, 0.5, 0)", "least_direct_gap_eV": 5.48, "least_direct_gap_at": "zone-boundary point k = (0.5, 0.5, 0)", "band_gap_with_spin_orbit_eV": 4.9, "gap_type_with_spin_orbit": "indirect, but nearly direct", "least_direct_gap_with_spin_orbit_eV": 4.93}, "structure": {"cell": {"a": 6.33, "b": 9.939, "c": 3.844, "beta": 91.4}, "sites": [["Na", "2a", 0, 0, 0], ["Bi", "2b", 0, 0.329, 0.5], ["B", "4c", 0.1829, 0.7126, 0.9045], ["O", "2a", 0, 0.6474, 0], ["O", "4c", 0.1847, 0.155, 0.3298], ["O", "4c", 0.2436, 0.8346, 0.0414]], "relaxed_in": "r²SCAN", "starting_structure": "a calculated one from the Alexandria database"}, "ground_state": {"method": "r²SCAN", "program": "dft", "energy_above_hull_meV_per_atom": 70, "band_gap_eV": 4.56, "band_gap_with_spin_orbit_eV": 4.07, "magnetic_order": "none"}, "run_times": {"this_property": ["HSE06 single point with band energies, 2 runs (9 atoms): 5 s (45 k-points, bands at 6 k-points) and 12 s (36 k-points, bands at 4 k-points) on 16 vCPUs.", "HSE06+SOC single point with band energies (9 atoms, 36 k-points, bands at 4 k-points): 1.9 min on 16 vCPUs (Intel Xeon).", "Together these used 34 vCPU-minutes."]}}